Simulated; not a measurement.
{"what": "The passage of one Rh atom through monolayer 1H-MoS₂ with a 21.8° tilt boundary of pentagons and heptagons, with Mo–Mo bonds.", "series": ["Metals through monolayer 1H-MoS₂ with a 21.8° tilt boundary of pentagons and heptagons, with Mo–Mo bonds (the metal changes)", "Rh through openings in monolayer 1H-MoS₂ (the opening changes)"], "method": "Plane-wave PAW DFT in our DFT code, with a smooth cutoff about 450 eV, Gaussian smearing of 0.01 eV, a dipole correction and a search for lower electronic states at each minimum and top. Structures, and every value that names no other method, are from r²SCAN+rVV10 on Γ alone, at its own lattice constant. The values of HSE06+rVV10, rev-vdW-DF2, RPBE are single points at those structures, and not their own minima or saddles. HSE06's rVV10 has our DFT code's own fitted damping. RPBE has no dispersion. Each value under energies includes the change that r²SCAN+rVV10 gave on a Γ-centred 3×3 k-mesh. The periodic cell is neutral, with one guest, and the sheet free-standing, with no substrate, metal film or field. Energies are static, with no zero-point or thermal terms, and with collinear spin and no spin–orbit coupling.", "search": "The learned potential PET-MAD-S 1.6 proposed the structures: it dropped the atom on up to ten spots of each face (or of one, where they're alike) and put it at 16 random places in the sheet, all within 2.6 Å of the defect's middle, and relaxed 15 ways through, of which 2 had their minima relaxed in DFT. The minima and tops given here were then relaxed in r²SCAN+rVV10, with every atom free and the cell fixed, the tops by a climbing elastic band. The atom was also dropped into the widest channel in r²SCAN+rVV10 itself. The path is the lowest over all those hops, which may be joined through copies by symmetry. Hops that looked far lower than the highest weren't climbed. No path was tried on which the atom stays behind in place of one of the sheet's, so a lower route may exist.", "lab_check": "The barriers are unchecked, as we found no measured one for a metal's passage through a known opening. Against related measurements, mostly on supported sheets or bulk crystals, r²SCAN+rVV10 missed two of our marks. Taking a top under the free atom's energy plus 0.3 eV as passable, it gave 4 of 5 reported outcomes (3 of them inferred with DFT's help), but not the only one that was blocked, Au at bilayer silica. For K on graphene it gave a binding 46% (0.46 eV) stronger, and a height just over 7% lower, than those on graphite, against marks of 25% and 7%. It met our marks on 6 bond lengths in graphene's holes (1.2% off on average; 4 are EXAFS fits of N-doped carbon powders) and on adatoms' sites and magnetism (5 of 6 right, but not Co's site).", "known_errors": "The search can miss a lower path or minimum. A second one, with other random starts and twice the effort, moved 5 of 58 random cases' barriers by over 0.1 eV: one down by 0.4 eV (53%), and four up by 8 to 14%. Another learned potential led DFT to a barrier over 0.1 eV lower in 2 of 27 (by 4 to 5%), and to such a deeper minimum in 1 of 28 (by 7% of its binding). Cells about twice as large moved 10 barriers by 0.05 eV on average (1.5% of their mean, but 45% of the smallest), and their binding energies by up to 7%, though the cases that depend most on the k-mesh weren't among them. In 4 cases VASP, on the same structures, differed by up to 0.02 eV in the barrier (at most 8%) and up to 0.13 eV in the binding energy (29% of that one).", "definitions": "A minimum counts if the guest has pulled none of the sheet's atoms from its place and lies within 3.4 Å of the defect's axis, or else only where no other was found. A landing is the lowest such one that an atom dropped from that side relaxed into, which can lie within the sheet, or at which the proposed paths stopped at over 2.1 Å from the middle on that side, if the way from there has the same top. A barrier is the path's top over that landing, so it leaves out the energy to get away again afterwards. The binding energy is the free atom's and the empty sheet's, less that of the deepest minimum that counts, which needn't lie on the path. A height is over the sheet's middle plane, as that lies about the atom. The solid metal is fcc Rh.", "empty_sheet": {"cell": "Mo40S80", "unstrained_lattice_constant_A": 3.172, "faces_are_alike": true, "widest_straight_channel_radius_to_the_nuclei_A": 2.07, "cell_moment_muB": {"r²SCAN+rVV10": 0.0, "HSE06+rVV10": 0.0, "rev-vdW-DF2": 0.0, "RPBE": 0.0}, "highest_filled_and_lowest_empty_level_from_the_upper_vacuum_eV": {"r²SCAN+rVV10": [-5.43, -5.31], "HSE06+rVV10": [-5.77, -5.17]}, "about": "The cell holds two opposed boundaries, 10.5 Å apart, and its sides were relaxed before the guest came. The second has the other element's like bonds, and the levels can be its."}, "free_atom_moment_muB": {"r²SCAN+rVV10": 3.0, "HSE06+rVV10": 3.0, "rev-vdW-DF2": 3.0, "RPBE": 3.0}, "outcome": "In r²SCAN+rVV10 the opening holds the atom 2.2 eV more tightly than the perfect sheet does, so getting away costs more than passing.", "energies": {"barrier_from_above_eV": {"r²SCAN+rVV10": 1.48, "HSE06+rVV10": 1.27, "rev-vdW-DF2": 1.46, "RPBE": 1.6}, "binding_energy_eV": {"r²SCAN+rVV10": 5.15, "HSE06+rVV10": 4.93, "rev-vdW-DF2": 5.36, "RPBE": 4.14}, "top_over_the_free_atom_eV": {"r²SCAN+rVV10": -3.67, "HSE06+rVV10": -3.67, "rev-vdW-DF2": -3.89, "RPBE": -2.54}, "deepest_minimum_over_the_solid_metal_eV": {"r²SCAN+rVV10": 0.64}, "top_over_the_solid_metal_eV": {"r²SCAN+rVV10": 2.12}, "deepest_minimum_over_an_adatom_on_the_perfect_sheet_eV": {"r²SCAN+rVV10": -2.16, "HSE06+rVV10": -2.29, "rev-vdW-DF2": -2.07, "RPBE": -1.79}, "top_over_an_adatom_on_the_perfect_sheet_eV": {"r²SCAN+rVV10": -0.69, "HSE06+rVV10": -1.03, "rev-vdW-DF2": -0.6, "RPBE": -0.19}}, "agreement": {"barrier_from_above": "The 4 functionals span 0.33 eV (22% of r²SCAN+rVV10's value), and agree on the sign.", "binding_energy": "The 4 functionals span 1.22 eV (24% of r²SCAN+rVV10's value), and agree on the sign.", "top_over_the_free_atom": "The 4 functionals span 1.35 eV (37% of r²SCAN+rVV10's value), and agree on the sign."}, "rates": {"about": "log₁₀ of the passages a second of an atom at the upper landing, by Arrhenius's law with an assumed, and not calculated, attempt frequency of 10¹³ per second. It leaves out getting away on the far side, and the atom's leaving by easier ways.", "at_100_C": {"r²SCAN+rVV10": -7.0, "HSE06+rVV10": -4.2, "rev-vdW-DF2": -6.7, "RPBE": -8.6, "spread_in_decades": 4.5}, "at_400_C": {"r²SCAN+rVV10": 1.9, "HSE06+rVV10": 3.5, "rev-vdW-DF2": 2.1, "RPBE": 1.0, "spread_in_decades": 2.5}}, "landing_from_above": {"height_A": 1.31, "nearest_neighbours_A": {"S": [2.32, 2.4, 2.4], "Mo": [2.51, 2.51, 2.78, 2.78]}, "guest_hirshfeld_moment_muB": 0.6, "guest_bader_charge_e": -0.07, "largest_move_of_a_sheet_atom_A": 0.25, "cell_moment_muB": {"r²SCAN+rVV10": 3.0, "HSE06+rVV10": 3.0, "rev-vdW-DF2": 2.79, "RPBE": 2.96}, "about_the_moments": "On the finer k-mesh r²SCAN+rVV10 gives the cell 1.0 μB, so these moments, and the splitting of any levels, come partly from the coarser one.", "highest_filled_and_lowest_empty_level_from_the_upper_vacuum_eV": {"r²SCAN+rVV10": [-5.45, -5.31], "HSE06+rVV10": [-5.77, -5.13]}}, "top_of_the_path": {"height_A": -0.0, "nearest_neighbours_A": {"S": [2.35, 2.35], "Mo": [2.45, 2.48, 2.52, 2.54]}, "guest_hirshfeld_moment_muB": 0.15, "guest_bader_charge_e": -0.07, "largest_move_of_a_sheet_atom_A": 0.38, "cell_moment_muB": {"r²SCAN+rVV10": 3.0, "HSE06+rVV10": 3.0, "rev-vdW-DF2": 1.0, "RPBE": 1.0}, "about_the_moments": "On the finer k-mesh r²SCAN+rVV10 gives the cell 1.0 μB, so these moments, and the splitting of any levels, come partly from the coarser one.", "highest_filled_and_lowest_empty_level_from_the_upper_vacuum_eV": {"r²SCAN+rVV10": [-5.53, -5.34], "HSE06+rVV10": [-5.9, -5.23]}, "energy_of_bending_the_sheet_alone_eV": 1.69}, "path": {"about": "From above to below, in r²SCAN+rVV10, without the finer mesh. Energies count from the landing from above, and the images' include the smearing's entropy.", "steps": [{"minimum_eV": 0.0, "height_A": 1.31, "nearest_neighbours_A": {"S": [2.32, 2.4, 2.4], "Mo": [2.51, 2.51, 2.78, 2.78]}}, {"hop": "climbed", "top_eV": 1.47, "images_height_A": [1.31, 1.03, 0.55, -0.0, -0.78, -1.31], "images_eV": [0.0, 0.12, 0.76, 1.47, 0.5, 0.0], "images_cell_moment_muB": [3.0, 1.0, 1.0, 3.0, 1.0, 3.0]}, {"minimum_eV": 0.0, "height_A": -1.31, "nearest_neighbours_A": {"S": [2.32, 2.4, 2.4], "Mo": [2.51, 2.51, 2.78, 2.78]}}], "crosses_this_far_from_the_axis_A": 0.1}, "structures": {"about": "Cartesian positions in Å, from r²SCAN+rVV10, of the guest and of 24 of the sheet's atoms about its way.", "cell": [[16.932, 0.0, 0.0], [0.0, 20.971, 0.0], [0.0, 0.0, 17.0]], "empty": ["Mo 1.95 1.17 0.00", "S 0.56 2.29 1.57", "S 0.56 2.29 -1.57", "S -2.35 -3.32 1.53", "S -2.35 -3.32 -1.53", "Mo -1.20 -1.83 0.00", "S -4.81 1.44 1.61", "S -4.81 1.44 -1.61", "Mo -1.20 1.83 0.00", "S -2.35 3.32 1.53", "S -2.35 3.32 -1.53", "Mo -3.78 0.00 0.00", "S -1.87 0.00 1.51", "S -1.87 0.00 -1.51", "Mo 1.17 4.10 0.00", "S 3.65 1.44 1.61", "S 3.65 1.44 -1.61", "Mo 1.17 -4.10 0.00", "Mo 1.95 -1.17 0.00", "S 0.56 -2.29 1.58", "S 0.56 -2.29 -1.57", "S 3.65 -1.44 1.61", "S 3.65 -1.44 -1.61", "Mo 4.69 0.00 0.00"], "landing_from_above": ["Rh 0.25 0.00 1.41", "Mo 1.99 1.23 0.08", "S 0.53 2.36 1.71", "S 0.53 2.31 -1.47", "S -2.43 -3.40 1.61", "S -2.36 -3.34 -1.51", "Mo -1.28 -1.93 0.13", "S -4.87 1.46 1.61", "S -4.81 1.45 -1.61", "Mo -1.28 1.93 0.13", "S -2.43 3.40 1.61", "S -2.36 3.34 -1.51", "Mo -3.82 0.00 0.02", "S -2.05 0.00 1.67", "S -1.85 0.00 -1.36", "Mo 1.18 4.12 0.03", "S 3.71 1.48 1.65", "S 3.64 1.44 -1.60", "Mo 1.18 -4.12 0.03", "Mo 1.99 -1.23 0.08", "S 0.53 -2.36 1.71", "S 0.53 -2.31 -1.47", "S 3.71 -1.48 1.65", "S 3.64 -1.44 -1.60", "Mo 4.68 0.00 0.02"], "top_of_the_path": ["Rh -0.11 0.08 0.00", "Mo 2.06 1.26 0.00", "S 0.52 2.38 1.52", "S 0.52 2.38 -1.52", "S -2.44 -3.49 1.59", "S -2.44 -3.49 -1.59", "Mo -1.37 -2.10 0.00", "S -4.83 1.45 1.61", "S -4.83 1.45 -1.61", "Mo -1.41 2.15 0.00", "S -2.45 3.50 1.61", "S -2.45 3.50 -1.61", "Mo -3.82 -0.01 0.00", "S -1.90 -0.07 1.52", "S -1.90 -0.07 -1.52", "Mo 1.17 4.16 0.00", "S 3.71 1.47 1.64", "S 3.71 1.47 -1.64", "Mo 1.18 -4.16 0.00", "Mo 2.06 -1.25 0.00", "S 0.54 -2.39 1.53", "S 0.54 -2.39 -1.53", "S 3.71 -1.46 1.64", "S 3.71 -1.46 -1.64", "Mo 4.71 0.00 0.00"]}, "run_times": ["relaxation with r²SCAN+rVV10 in our DFT code (3 atoms): 6 s on 8 vCPUs (AMD EPYC).", "starting structures, relaxed by the learned potential PET-MAD-S 1.6 (120 atoms): 82 s on 4 vCPUs (AMD EPYC).", "relaxation with r²SCAN+rVV10 in our DFT code (120 atoms): 46 s on 16 vCPUs (AMD EPYC).", "r²SCAN+rVV10 relaxations in our DFT code, with searches for lower electronic states, 7 runs (120 to 121 atoms): 256 to 1,358 s each on 16 vCPUs (AMD EPYC, Intel Xeon).", "a search for resting places and paths, by the learned potential PET-MAD-S 1.6 (121 atoms): 1,295 s on 8 vCPUs (AMD EPYC).", "r²SCAN+rVV10 climbing elastic band in our DFT code, with a search for lower electronic states at its top, 2 runs (121 atoms): 4,379 to 4,781 s each on 16 vCPUs (AMD EPYC).", "single points in our DFT code, with searches for lower electronic states, by r²SCAN+rVV10, rev-vdW-DF2, RPBE, 4 runs (1 to 121 atoms): 60 to 3,248 s each on 16 vCPUs (AMD EPYC, Intel Xeon).", "HSE06+rVV10 single point in our DFT code, started from r²SCAN+rVV10's, with searches for lower electronic states, 4 runs (1 to 121 atoms): 14 to 135 s each on one H200.", "single points in our DFT code, with searches for lower electronic states, by r²SCAN+rVV10 (120 atoms): 772 s on 16 vCPUs (Intel Xeon).", "r²SCAN+rVV10 relaxation of the solid metal in our DFT code (1 atoms): 10 s on 8 vCPUs (AMD EPYC)."]}